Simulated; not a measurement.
{"formula": "CeFeSi", "space_group": "P4/nmm", "property": "Bader charges", "method": {"name": "r²SCAN, with Bader's analysis of the density", "program": "our DFT code", "known_error": "In our tests on over 100 crystals, our DFT code's and VASP's mean charges of an element differed by 0.01 e in the median, and by about 0.3 e at most, in perchlorates, where our DFT code's match a calculation with all the electrons."}, "notes": ["A Bader charge is not an oxidation state: in a salt it's usually smaller, and in an alloy it also counts how the atoms share the space.", "Our own script averages the atoms' charges, and gives any maximum of the density on a bond between two like atoms of a non-metal or metalloid to those atoms.", "Electrons between the atoms, as in an electride, count as an atom's unless the density has a maximum there.", "The remaining notes are on the crystal's structure and ground state.", "A real form can lie above another if it is made at high pressure or temperature. DFT can also misrank two forms, as r²SCAN puts rutile above anatase, and hcp Co above bcc.", "r²SCAN leaves the 4f electron of trivalent Ce at the Fermi level, which can make an insulator a metal. A partly filled 4f shell has several states in r²SCAN, and a calculation can end in one that is up to 0.1 eV per atom above the lowest. r²SCAN puts the magnetic metals Cr, Fe and Co too low in energy beside many of their compounds, so one that has been made can seem unstable, most of all where that element is among its competing phases.", "r²SCAN can give a metal moments that are too large, or that the real one lacks, and can choose the wrong order."], "caution": "The crystal's structure or ground state is in some doubt; see the notes after the results.", "structure": {"origin_choice": 2, "cell": {"a": 4.106, "c": 6.709}, "sites": [["Ce", "2c", 0.25, 0.25, 0.315], ["Fe", "2a", 0.75, 0.25, 0], ["Si", "2c", 0.25, 0.25, 0.8278]], "relaxed_in": "r²SCAN", "starting_structure": "a calculated one from the Materials Project"}, "values": {"mean_charges_e": {"Ce": 1.18, "Fe": -0.35, "Si": -0.83}, "mean_basin_volumes_Å3": {"Ce": 23.2, "Fe": 13.2, "Si": 20.2}}, "ground_state": {"method": "r²SCAN", "program": "our DFT code", "energy_above_hull_meV_per_atom": 29, "magnetic_order": "antiferromagnetic"}, "notes_on_the_results": {"notes": ["The remaining notes are on the crystal's structure and ground state.", "Another structure of this formula, one from Alexandria in space group C2/m, lies 10 meV per atom below the crystal.", "In its magnetic order, a distortion strains the crystal by up to 0.5% and shifts atoms by up to 0.02 Å, which is averaged out in the structure that is given."]}, "run_times": {"this_property": ["Our DFT code, r²SCAN single point with Bader charges (12 atoms, 392 k-points, spin-polarised): 68 s on 16 vCPUs (AMD EPYC)."]}}